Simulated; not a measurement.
{"formula": "YBiSe3", "space_group": "R3m", "property": "piezoelectric response", "method": {"name": "r²SCAN+rVV10, from the Berry phases and stresses of strained cells, the Born charges and the vibrations at Γ, at 0 K, with the response to a field in r²SCAN", "program": "dft", "known_error": "In our tests of r²SCAN on three crystals like wurtzite, d₃₃ was 2 to 20% from the measured one, and a soft crystal's coefficients, or those whose electrons' and atoms' parts largely cancel, can be much further off."}, "notes": ["The coefficients are the independent ones of one domain, in Voigt's notation, with x along a and y in the plane of a and b. e is for a held strain, and d for a free crystal. Both change sign in the inverted crystal.", "The remaining notes are on the crystal's structure and ground state.", "Without spin–orbit coupling, the gap in r²SCAN+rVV10 of a compound of Pb, Bi or Po can be far wider than the real one, as it is in PbTe and Bi₂Te₃.", "With spin–orbit coupling a gap in r²SCAN+rVV10 is usually too narrow, so it needn't be nearer the real one than the gap without."], "caution": "Some of these results are doubtful; see the notes after them.", "values": {"largest_longitudinal_e_C_per_m2": 0.84, "largest_longitudinal_d_pC_per_N": 12.5, "largest_shear_d_pC_per_N": 20.8, "size_of_hydrostatic_d_pC_per_N": 16.3, "largest_longitudinal_g_mV_m_per_N": 124, "largest_thickness_coupling_k2_percent": 8.5, "largest_shear_thickness_coupling_k2_percent": 4.1, "largest_clamped_film_e31f_C_per_m2": 0.67, "largest_harvesting_figure_GPa": 1.4, "e_C_per_m2": {"e15": 0.27, "e22": 0.61, "e31": 0.42, "e33": 0.61}, "d_pC_per_N": {"d15": 10.5, "d22": 9.0, "d31": 1.9, "d33": 12.5}, "elastic_constants_GPa": {"C11": 85.4, "C12": 24.4, "C13": 16.7, "C33": 43.4, "C44": 14.9, "C14": -6.3}}, "structure": {"cell": {"a": 4.126, "c": 29.045}, "sites": [["Y", "3a", 0, 0, 0], ["Bi", "3a", 0, 0, 0.201], ["Se", "3a", 0, 0, 0.3815], ["Se", "3a", 0, 0, 0.6048], ["Se", "3a", 0, 0, 0.8151]], "relaxed_in": "r²SCAN+rVV10", "starting_structure": "a calculated one, made by putting other elements into a structure from the Materials Project or the Crystallography Open Database and relaxing it with the learned potential PET-OMat"}, "ground_state": {"method": "r²SCAN+rVV10", "program": "dft", "energy_above_hull_meV_per_atom": 36, "magnetic_order": "none"}, "notes_on_the_results": {"notes": ["The longitudinal e is largest in size along (x, y, z) = (0.00, 0.89, 0.45), at +0.84 C/m². Of that, +0.16 comes from the electrons with the atoms held, and +0.68 from the atoms' shifts, to which the vibration at 44 cm⁻¹ (43% Bi, 34% Se and 23% Y, by kinetic energy) gives +0.99.", "A plate's most nearly longitudinal thickness vibration has a coupling k² of up to 8.5%, with the plate's normal along c. Along it, the static permittivity with the cell held is 10.3, and the stiffness against stretching is 43 GPa. A shear thickness vibration's k² is up to 4.1%, with the normal along a. Its motion is along (x, y, z) = (0.00, 0.94, −0.34), with an e of 0.67 C/m² in size and a stiffness at zero field of 32.7 GPa. The static permittivity along that normal is 36.0.", "In a film that its substrate holds in the plane, the transverse coefficient e₃₁,f, which is the charge on its faces for a stretch in the plane, is up to 0.67 C/m² in size, with the film's normal along (x, y, z) = (0.00, −1.00, 0.07). With that normal, e₃₁,f is +0.67 C/m² for a stretch along (x, y, z) = (1.00, 0.00, 0.00), against +0.09 for one across that. Of the +0.67, +0.19 comes from the electrons with the atoms held, and +0.48 from the atoms' shifts, to which the vibration at 105 cm⁻¹ (80% Se and 12% Y, by kinetic energy) gives +0.35. The harvesting figure e₃₁,f²/ε is up to 1.4 GPa, with the normal along (x, y, z) = (0.00, −0.81, 0.59), where e₃₁,f is 0.59 C/m² in size and the film's relative permittivity is 27.8.", "In size, the largest longitudinal d is 12.5 pC/N, along c. The largest voltage coefficient g of a plate with electrodes on its faces, which is d over the free crystal's permittivity, both along its normal, is 124 mV m/N, along c. The largest shear coefficient of any cut is 20.8 pC/N in size, with the field along a, and the shear in a plane that contains the field. The hydrostatic coefficient, which is the polarisation that an equal pressure on all sides gives, is 16.3 pC/N in size. For a field along the polar axis, in whichever sense gives the larger result, the least of the three principal strain coefficients is 1.9 pC/N, so the crystal swells in every direction.", "Spin–orbit coupling more than halves the gap in r²SCAN+rVV10, so these values, which leave it out, may be far off."]}, "run_times": {"this_property": ["r²SCAN+rVV10 finite-difference Γ-point phonons with their ground state (5 atoms, 200 k-points): 1.7 min on 4 vCPUs (Intel Xeon Platinum 8259CL).", "r²SCAN DFPT permittivity and Born charges with their ground state (5 atoms, 200 k-points, further k-points of its own for the field's response): 26 s on 4 vCPUs (AMD EPYC).", "r²SCAN+rVV10 single point with Berry-phase polarisation, 5 runs (5 atoms, 8×8×8 k-mesh): 36 s to 2.5 min each on 4 vCPUs, summing to 6.0 min.", "Together these used 33 vCPU-minutes."]}}